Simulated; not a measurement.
{"formula": "Ca2CrSbO6", "space_group": "P2_1/c", "property": "electric field gradients and quadrupole couplings", "method": {"name": "r²SCAN+U (U = 1 eV on Cr)", "program": "dft", "known_error": "In our tests on 74 crystals, none a known magnet or with a U, 83 quadrupole couplings lay typically 10% from the measured ones, but small ones can be far off, and in four salts with nearly degenerate d orbitals Fe's Mössbauer splittings were mostly 1.6 to 3 times too large."}, "notes": ["The gradients are for atoms at rest. Vzz is the tensor's principal value of largest size. A coupling is the size of eQVzz/h, for the isotope's tabulated quadrupole moment Q (Stone, IAEA, INDC(NDS)-0833, 2021). A site's number counts its element's sites in the structure's order.", "Spin–orbit coupling is left out, which can move the gradients at and beside Sb. In our tests it moved some heavy elements' by next to nothing, and Bi's in Bi₂Se₃ by over half.", "The gradients are those of the magnetic state, whose order, uneven filling of the orbitals or slight distortion can give a site a gradient or an asymmetry that the structure's symmetry forbids. Where it makes a site's atoms differ, the largest is given. An NQR line leaves out the hyperfine field of that order, which would split it.", "The remaining notes are on the crystal's structure and ground state.", "In our tests on oxides, the gap in r²SCAN with a U missed measured ones by 0.5 eV on average, and was about as often too wide as too narrow.", "r²SCAN+U can choose the wrong magnetic order, or give one to a crystal that really has none."], "structure": {"cell": {"a": 5.403, "b": 5.518, "c": 9.385, "beta": 124.92}, "sites": [["Ca", "4e", 0.2375, 0.0485, 0.7493], ["Cr", "2a", 0, 0, 0], ["Sb", "2d", 0.5, 0, 0.5], ["O", "4e", 0.1593, 0.2044, 0.4542], ["O", "4e", 0.2506, 0.7074, 0.4528], ["O", "4e", 0.3403, 0.0266, 0.251]], "relaxed_in": "r²SCAN+U (U = 1 eV on Cr)", "starting_structure": "a calculated one from the Open Quantum Materials Database"}, "values": {"sites": {"Ca": {"Vzz_1e21_V_per_m2": -2.42, "asymmetry": 0.22, "isotope": "43Ca", "quadrupole_coupling_size_MHz": 2.39, "highest_NQR_line_MHz": 0.51}, "Cr": {"Vzz_1e21_V_per_m2": -0.4, "asymmetry": 0.15, "isotope": "53Cr", "quadrupole_coupling_size_MHz": 1.47, "highest_NQR_line_MHz": 0.735}, "Sb": {"Vzz_1e21_V_per_m2": -1.46, "asymmetry": 0.47, "Vzz_axis": "at 39° to its shortest bond (to O)", "isotope": "121Sb", "quadrupole_coupling_size_MHz": 19.2, "highest_NQR_line_MHz": 5.54}, "O1": {"Vzz_1e21_V_per_m2": 9.53, "asymmetry": 0.02, "isotope": "17O", "quadrupole_coupling_size_MHz": 5.9, "highest_NQR_line_MHz": 1.77}, "O2": {"Vzz_1e21_V_per_m2": 9.58, "asymmetry": 0.01, "isotope": "17O", "quadrupole_coupling_size_MHz": 5.93, "highest_NQR_line_MHz": 1.78}, "O3": {"Vzz_1e21_V_per_m2": 9.63, "asymmetry": 0.13, "isotope": "17O", "quadrupole_coupling_size_MHz": 5.96, "highest_NQR_line_MHz": 1.78}}}, "ground_state": {"method": "r²SCAN+U", "program": "dft", "energy_above_hull_meV_per_atom": 0, "magnetic_order": "ferromagnetic"}, "notes_on_the_results": {"notes": ["By Löwdin's projections, Sb's p orbital along the axis of Vzz holds 0.61 electrons, and the two across it 0.60 each on average. These counts move charge from anions to cations, so they compare only between sites with like neighbours, and to about 0.03 electron. So small an imbalance says little about the gradient."]}, "run_times": {"this_property": ["r²SCAN+U single point with electric field gradients (20 atoms, 192 k-points, spin-polarised): 20 s on 16 vCPUs (AMD EPYC).", "r²SCAN+U single point (20 atoms, 192 k-points, spin-polarised): 35 s on 16 vCPUs (AMD EPYC).", "Together these used 15 vCPU-minutes."]}}